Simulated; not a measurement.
{"formula": "CdZnO2", "space_group": "Pna2_1", "property": "point defect", "of": {"defect": "Zn vacancy"}, "method": {"name": "HSE06 supercell at one k-point, with the atoms held where r²SCAN left them after a search in PBEsol, and corrected for its size", "program": "VASP 6.6.1, with our DFT code for the band gap and the permittivities, and pydefect 0.10.1 for the correction", "known_error": "This sort of defect wasn't checked systematically, but donors' levels deeper than 0.1 eV were 0.3 eV from measured ones on average, and anion vacancies' 0.5 eV; it binds localised holes less deeply than our study in r²SCAN, by up to 2 eV in the widest gaps."}, "notes": ["Charges from +4 to −2 were calculated, in a supercell of 64 atoms whose images lie 10.6 Å apart. There, at one mean-value k-point, away from Γ, VASP relaxed 54 defect structures with PBEsol, and then, with r²SCAN, the best at each charge that the defect held. A relaxation stops, often at its first step in the second functional, once it is predicted to gain under 4 meV more in the first or 8 meV in the second, and that gain is counted. One that runs out of steps may have up to 50 meV left. The size correction (after Kumagai and Oba) uses a static permittivity of 10.1 to 11.1 by axis, from our DFT code's perturbation theory with r²SCAN. That functional gives this crystal a direct gap of only 0.48 eV, so the permittivity is a rough one, from a coarse k-mesh that avoids the points of high symmetry.", "At a charge of 0 or above, the vacancy's holes can bond the anions around it in many ways. So further starting structures brought those anions together, or moved one towards the empty site. The most promising new structures, if any, were also relaxed in r²SCAN, and count where it finds them clearly lower. A still lower one isn't ruled out.", "Only the nearest neighbours are listed, so longer bonds may be left out.", "The remaining notes are on the crystal's structure and ground state.", "The gap of an oxide of Zn, Cd, In or tetravalent Sn in r²SCAN is often half the real one."], "caution": "Some of these results are doubtful; see the notes after them.", "structure": {"cell": {"a": 5.896, "b": 6.891, "c": 5.452}, "sites": [["Cd", "4a", 0.0898, 0.1229, 0], ["Zn", "4a", 0.0765, 0.6266, 0.0028], ["O", "4a", 0.0614, 0.6076, 0.3634], ["O", "4a", 0.1004, 0.1423, 0.4069]], "relaxed_in": "r²SCAN", "starting_structure": "a calculated one from the Alexandria database"}, "values": {"host_band_gap_eV": 1.6, "stable_charges": [2, 0, -1, -2], "transition_levels": [{"charges": "+2/0", "above_valence_band_eV": 0.67, "below_conduction_band_eV": 0.93}, {"charges": "0/-1", "above_valence_band_eV": 1.05, "below_conduction_band_eV": 0.55}, {"charges": "-1/-2", "above_valence_band_eV": 1.18, "below_conduction_band_eV": 0.42}]}, "ground_state": {"method": "r²SCAN", "program": "our DFT code", "energy_above_hull_meV_per_atom": 41, "magnetic_order": "none"}, "notes_on_the_results": {"notes": ["VASP then ran HSE06 on five of the defect's structures and on the perfect cell, with the atoms held. Those are the states that were stable in r²SCAN or might become so, and the hybrid hasn't tested any other charge. The valence-band top is the perfect cell's highest level, moved by r²SCAN's step from its k-point to the true top, and the gap of 1.6 eV is HSE06's by our DFT code.", "As the Fermi level rises through the gap, the defect's charge goes from +2 to 0, then −1, then −2. (+2/0) lies 0.67 eV above the valence-band top and 0.93 eV below the conduction-band bottom. It takes more than one electron at once (negative U), and there the charge +1 lies 0.15 eV higher. (0/−1) lies 1.05 eV above the valence-band top and 0.55 eV below the conduction-band bottom. (−1/−2) lies 1.18 eV above the valence-band top and 0.42 eV below the conduction-band bottom.", "Counting from the valence-band top, the study from r²SCAN's energies, in the same gap, has (+2/0) at 0.57 eV; (0/−1) unsettled at 0.93 eV; (−1/−2) at 1.18 eV. That study's energy at a charge of −1 isn't plain r²SCAN's, whose self-interaction tends to spread a carrier. The trapped hole's energy is taken from its orbital, as calculated in the same structure without that carrier.", "At a charge of −2, its 4 nearest O (at first 1.97 Å away) move about 0.2 Å outwards. At a charge of −1, with one unpaired electron and 75% of the atoms' spin on one O, its 4 nearest O (at first 1.97 Å away) move about 0.2 Å outwards. At a charge of 0, one O atom nearby moves 1.2 Å, and then has 1 O at 1.51 Å. At a charge of +2, one O atom nearby moves 1.9 Å, into the empty site, and then has 2 O at 1.45 to 1.50 Å.", "At a charge of +1, HSE06 leaves a force of 1.7 eV/Å, net of any in the perfect cell, on an atom of a localised state that misses being stable by 0.15 eV, so that state might gain up to some tenths of an eV by relaxing. With self-interaction taken out, the study in r²SCAN traps a hole 1.18 eV from the valence-band top, at a charge of −1. Methods can differ by half an eV or more on such a carrier, even on one structure.", "The charge −1 is stable by only 0.06 eV, which is within this method's error, so it may not be stable at all.", "The remaining notes are on the crystal's structure and ground state.", "Learned potentials relaxed some other structures of this formula and put them higher, and DFT didn't calculate them, so one may still be lower."]}, "run_times": {"this_property": ["Our DFT code, r²SCAN single point (16 atoms, 48 k-points): 11 s on 4 vCPUs (AMD EPYC).", "Our DFT code, HSE06 single point (16 atoms, 90 k-points): 1.8 min on 16 vCPUs (AMD EPYC).", "Our DFT code, r²SCAN single point with band energies (16 atoms, 108 k-points, bands at 4 k-points): 20 s on 4 vCPUs (AMD EPYC).", "Our DFT code, r²SCAN DFPT permittivity and Born charges with their ground state (16 atoms, 32 k-points): 2.6 min on 16 vCPUs (AMD EPYC).", "Our DFT code, r²SCAN DFPT Γ-point phonons with their ground state (16 atoms, 32 k-points): 14 min on 16 vCPUs (AMD EPYC).", "pydefect, finite-size charge corrections, 58 runs: 2 to 4 s each on 4 vCPUs, summing to 2.1 min.", "Its runs, timed or not, include those on the perfect crystal, and the semilocal search for the defect's structures."]}}